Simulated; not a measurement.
{"material": "amorphous Ta₈₀Nb₂₀ oxide", "family": "optical oxide films and glasses", "design": {"base": "Ta", "second": "Nb", "second_percent": 20, "third": null, "third_percent": 0, "fourth": null, "fourth_percent": 0}, "nominal_atomic_percent": {"Nb": 5.71, "O": 71.43, "Ta": 22.86}, "method": "One cell of this glass, which learned potentials quenched from the melt and DFT then relaxed. One cell's values scatter about the glass's. Springs kept the hot anions from pairing. So fast a quench leaves more disorder than a real glass has, and the composition may really crystallise or unmix. VASP then calculated the cells in r²SCAN+rVV10 at one k-point, without spin. A cell counts as relaxed if no force is over 0.15 eV/Å. A learned potential proposes how the ions follow a strain or a field, and directions in which it slides are pinned. That can leave one cell's modulus a fifth too high. The moduli are Voigt's averages, an upper bound. Neighbours are counted within 1.32 times the cation's usual distance to its three nearest anions, and their means are over the cations. The mean bond length averages each kind of bond's median. The formation energy is from the elements' crystals and molecules, whose runs had their own cutoff and k-meshes, with no correction. The electrons' responses are plain r²SCAN's. The spectrum is of independent electrons on a finer mesh, with the empty bands raised by HSE06's shift. Tauc's line is fitted where α is 30,000 to 200,000 per cm, and no gap is given where it ends well below the cells' lowest transitions. The index is at 633 nm, from ε∞ in a finite field, with that spectrum's dispersion.", "check_against_measurements": {"summary": "Against measurements on dense films and bulk glasses of oxides and oxynitrides, this method's mean error, and its root-mean-square error in a change, were: density 1% low and 5% (45 cases); Young's modulus 18% low and 21% (29 cases); index 1% high and 3% (34 cases); dielectric constant κ 3% low and 37% (76 cases); Tauc gap 13% low and 23% (31 cases, and 1 with no value). Over amorphous materials of all sorts, they were 1% high and 2% for 50 bond lengths, and 1% high and 13% for 53 coordination numbers. No formation energy or thermal conductivity was compared.", "properties": {"density": {"bar": "met", "least_change_taken_as_resolved": "12%"}, "Young's modulus": {"bar": "missed, with an error in a change of 21% (23% among films), against a bar of 11% and 64% for predicting no change", "least_change_taken_as_resolved": "26%"}, "refractive index": {"bar": "missed, with an error in a change of 4.1% among films, against a bar of 3.5% and 19% for predicting no change", "least_change_taken_as_resolved": "7%"}, "dielectric constant κ": {"bar": "missed, with an error in a change of 37% (45% among films), against a bar of 15% and 90% for predicting no change", "least_change_taken_as_resolved": "57%"}, "Tauc gap": {"bar": "missed, with an error in a change of 23%, against a bar of 9% and 39% for predicting no change", "least_change_taken_as_resolved": "26%"}, "mean bond length": {"bar": "missed, with an error in a change of 2.7% among films, against a bar of 2% and 22% for predicting no change", "least_change_taken_as_resolved": "4%"}, "mean coordination number": {"bar": "missed, with an error in a change of 13% (15% among films), against a bar of 10% and 69% for predicting no change", "least_change_taken_as_resolved": "17%"}}}, "atoms_in_the_cell": {"Nb": 6, "O": 70, "Ta": 22}, "density_g_per_cm3": 6.705, "youngs_modulus_gpa": 86.518, "mean_coordination": 5.75, "mean_bond_length_angstrom": 1.952, "formation_energy_ev_per_atom": -2.984, "bulk_modulus_gpa": 61.788, "shear_modulus_gpa": 34.153, "failures": [], "structure_from_the_learned_potential": {"cubic_cell_side_angstrom": 11.305, "positions_angstrom": {"Nb": [[8.516, 6.851, 2.429], [0.41, 1.305, 11.027], [6.73, 4.253, 0.44], [1.864, 9.435, 9.21], [0.752, 6.456, 9.586], [0.26, 0.594, 7.68]], "O": [[3.498, 8.081, 5.407], [6.005, 4.226, 5.068], [4.86, 9.962, 4.723], [3.899, 2.36, 0.521], [11.049, 0.753, 5.895], [3.406, 9.905, 9.988], [5.513, 2.511, 7.396], [7.557, 8.109, 1.349], [0.583, 4.887, 2.786], [3.104, 7.029, 2.964], [6.375, 0.094, 2.554], [8.245, 5.615, 3.869], [9.856, 9.203, 5.961], [3.524, 3.767, 9.05], [5.898, 9.119, 10.552], [11.162, 10.431, 3.435], [2.945, 4.888, 1.302], [3.711, 0.845, 2.787], [0.878, 11.098, 9.784], [5.121, 8.97, 2.28], [9.73, 5.843, 1.532], [4.858, 9.987, 7.655], [7.597, 9.348, 4.152], [10.753, 2.073, 8.555], [6.724, 0.281, 6.075], [1.763, 2.479, 10.603], [4.352, 5.761, 7.034], [8.245, 2.435, 9.263], [9.841, 0.925, 10.894], [7.988, 2.731, 4.394], [9.289, 7.022, 7.453], [4.271, 0.956, 9.114], [1.722, 7.894, 10.349], [8.824, 0.231, 4.296], [7.864, 5.223, 10.713], [5.421, 1.693, 4.59], [6.822, 2.198, 0.206], [9.621, 4.838, 8.625], [3.293, 3.112, 6.155], [6.876, 6.119, 8.451], [6.725, 5.515, 1.936], [1.587, 5.085, 10.451], [7.851, 10.796, 0.478], [1.829, 1.683, 7.88], [1.421, 6.1, 7.792], [10.49, 2.622, 3.368], [2.488, 9.672, 2.154], [2.803, 8.384, 7.704], [2.372, 10.043, 4.555], [10.356, 6.575, 10.241], [5.837, 3.129, 2.286], [6.706, 6.876, 5.772], [5.083, 4.527, 11.002], [9.661, 8.121, 3.201], [3.232, 3.611, 3.619], [10.927, 3.08, 0.55], [1.704, 10.451, 7.382], [10.073, 10.734, 8.148], [0.998, 0.618, 1.332], [10.306, 3.377, 6.111], [5.186, 11.264, 0.294], [6.963, 0.027, 9.284], [8.546, 1.7, 6.635], [2.192, 5.763, 5.051], [7.633, 3.984, 6.927], [8.61, 8.409, 9.377], [8.422, 3.609, 1.922], [3.57, 0.558, 6.161], [1.722, 1.324, 4.197], [0.128, 8.393, 8.516]], "Ta": [[2.38, 5.201, 3.103], [6.74, 2.277, 6.056], [9.799, 1.955, 5.005], [3.13, 3.894, 10.969], [2.798, 6.63, 6.577], [7.979, 1.03, 10.534], [3.593, 2.304, 7.915], [6.266, 5.514, 6.731], [3.391, 9.946, 6.358], [7.043, 4.136, 3.448], [6.444, 9.632, 0.936], [1.557, 11.124, 3.057], [3.479, 1.991, 4.671], [9.53, 9.744, 4.259], [3.62, 8.779, 3.385], [6.492, 10.846, 4.39], [10.312, 3.949, 1.99], [8.6, 6.442, 9.167], [9.756, 8.851, 7.92], [5.069, 1.37, 1.588], [5.183, 10.631, 9.41], [9.298, 3.208, 7.849]]}}, "structure_relaxed_by_dft": {"cubic_cell_side_angstrom": 11.19, "positions_angstrom": {"Nb": [[8.476, 6.797, 2.406], [0.394, 1.28, 10.819], [6.635, 4.207, 0.434], [1.826, 9.19, 9.129], [0.486, 6.245, 9.437], [0.28, 0.538, 7.621]], "O": [[3.414, 7.983, 5.351], [5.983, 4.168, 5.09], [4.864, 9.839, 4.697], [3.793, 2.379, 0.56], [10.94, 0.629, 5.822], [3.344, 9.756, 9.924], [5.509, 2.581, 7.402], [7.54, 8.012, 1.278], [0.551, 4.808, 2.773], [3.124, 6.932, 2.934], [6.291, 0.083, 2.507], [8.191, 5.585, 3.869], [9.771, 9.083, 5.853], [3.453, 3.812, 8.907], [5.851, 9.001, 10.443], [11.046, 10.424, 3.338], [2.836, 4.902, 1.212], [3.663, 0.797, 2.771], [0.848, 10.937, 9.616], [5.097, 8.852, 2.252], [9.626, 5.731, 1.503], [4.826, 9.826, 7.583], [7.546, 9.239, 3.98], [10.7, 2.034, 8.593], [6.672, 0.29, 6.099], [1.772, 2.419, 10.374], [4.29, 5.665, 6.971], [8.218, 2.523, 9.246], [9.732, 0.846, 10.768], [7.98, 2.758, 4.434], [9.145, 6.911, 7.398], [4.184, 0.944, 9.005], [1.634, 7.632, 10.162], [8.666, 0.248, 4.288], [7.812, 5.119, 10.586], [5.471, 1.648, 4.542], [6.673, 2.161, 0.198], [9.831, 4.883, 8.662], [3.316, 3.142, 6.054], [6.706, 6.1, 8.457], [6.654, 5.476, 1.938], [1.355, 4.93, 10.328], [7.788, 10.714, 0.49], [1.774, 1.719, 7.673], [1.31, 5.996, 7.681], [10.413, 2.52, 3.332], [2.456, 9.558, 2.106], [2.766, 8.248, 7.642], [2.38, 9.99, 4.496], [10.096, 6.711, 10.287], [5.777, 3.108, 2.275], [6.584, 6.887, 5.749], [5.004, 4.503, 10.878], [9.692, 8.034, 3.121], [3.282, 3.58, 3.519], [10.816, 3.021, 0.493], [1.688, 10.316, 7.288], [9.862, 10.666, 8.062], [1.046, 0.644, 1.249], [10.342, 3.325, 6.114], [5.114, 11.156, 0.247], [6.884, 0.038, 9.143], [8.536, 1.715, 6.669], [2.119, 5.659, 4.974], [7.68, 4.029, 6.942], [8.366, 8.371, 9.241], [8.316, 3.524, 1.935], [3.59, 0.578, 6.119], [1.716, 1.37, 4.168], [0.035, 8.323, 8.4]], "Ta": [[2.359, 5.142, 3.056], [6.738, 2.281, 6.07], [9.753, 1.92, 5.006], [3.032, 3.871, 10.809], [2.719, 6.507, 6.514], [7.882, 1.022, 10.401], [3.558, 2.308, 7.806], [6.211, 5.495, 6.71], [3.366, 9.83, 6.296], [6.996, 4.114, 3.434], [6.401, 9.528, 0.949], [1.586, 11.074, 2.964], [3.494, 1.968, 4.609], [9.464, 9.657, 4.151], [3.593, 8.693, 3.358], [6.483, 10.786, 4.37], [10.22, 3.857, 1.965], [8.466, 6.429, 9.125], [9.559, 8.806, 7.799], [5.016, 1.373, 1.542], [5.099, 10.491, 9.338], [9.333, 3.26, 7.855]]}}, "run_times": ["melt and quench on the learned potential PET-MAD-S 1.6 (with VASP's single points, to correct its pressure), 6 runs (98 atoms): 7,315 to 9,386 s each on 4 vCPUs (AMD EPYC).", "r²SCAN+rVV10 relaxation in VASP, 6 runs (98 atoms): 492 to 1,377 s each on 16 vCPUs (AMD EPYC, Intel Xeon).", "r²SCAN response to a field in VASP, 4 runs (98 atoms): 1,904 to 6,591 s each on 16 vCPUs (AMD EPYC, Intel Xeon).", "r²SCAN+rVV10 force constants in VASP, 4 runs (98 atoms): 598 to 1,140 s each on 16 vCPUs (AMD EPYC, Intel Xeon).", "r²SCAN+rVV10 elastic constants in VASP, 6 runs (98 atoms): 886 to 1,674 s each on 16 vCPUs (AMD EPYC, Intel Xeon).", "HSE06 levels in VASP, 4 runs (98 atoms): 301 to 953 s each on 16 vCPUs (AMD EPYC, Intel Xeon).", "r²SCAN optical spectrum in VASP, 4 runs (98 atoms): 920 to 1,630 s each on 16 vCPUs (AMD EPYC)."]}